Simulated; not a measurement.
{"formula": "Ag2HgSiTe3Se", "space_group": "Cm", "property": "surface energy and band edges", "of": {"face": "(2 0 -1)", "terminations": ["half a plane of Te, with 2 Te at 1.64 Å beneath it as cut", "half a plane of Te, with Se at 0.50 Å beneath it as cut"]}, "method": {"name": "r²SCAN+rVV10 on a slab", "program": "dft"}, "notes": ["The cut leaves half of one plane on each side, and a face that ends in a whole plane can have very different values.", "The cut breaks 5.7 Ag–Te (2.80 to 2.83 Å), 1.9 Hg–Se (3.16 Å), 0.9 Hg–Te (2.79 Å) and 0.9 Si–Te (2.55 Å) bonds per nm², for the two new faces together.", "The slab's two sides differ, so its energy and stress are their means, and any pair of numbers is in the order of the terminations.", "The slab is bare and stoichiometric. A learned potential (PET-OMat) chose its cut.", "The values leave out spin–orbit coupling.", "The remaining notes are on the crystal's structure and ground state.", "r²SCAN+rVV10 puts Cu's and Ag's filled d levels too high, so such a compound's gap is typically 0.6 to 1.1 eV too narrow, and can close."], "caution": "Some of these results are doubtful; see the notes after them.", "structure": {"cell": {"a": 8.889, "b": 8.701, "c": 7.447, "beta": 125.55}, "sites": [["Ag", "4b", 0, 0.2259, 0], ["Hg", "2a", 0.4059, 0, 0.4877], ["Si", "2a", 0.9628, 0, 0.532], ["Te", "2a", 0.3158, 0, 0.7897], ["Te", "4b", 0.3719, 0.2748, 0.27], ["Se", "2a", 0.8376, 0, 0.7218]], "relaxed_in": "r²SCAN+rVV10", "starting_structure": "a calculated one from the Open Quantum Materials Database", "slab": {"atoms": 80, "thickness_A": 22.2, "surface_cell": {"a": 7.46, "b": 14.39, "gamma": 100.8}}}, "values": {"mean_surface_energy_J_per_m2": null, "ionisation_energy_eV": null, "electron_affinity_eV": null}, "ground_state": {"method": "r²SCAN+rVV10", "program": "dft", "energy_above_hull_meV_per_atom": 45, "magnetic_order": "none"}, "notes_on_the_results": {"notes": ["As cut, the slab has an electric field inside, from a polar cut or from charge that passes between its sides, and it wasn't relaxed. Another termination of this face needn't have one. Such a field tilts a slab's levels, and makes its energy depend on its thickness. So its figures are unreliable, and none is given as a value.", "The remaining notes are on the crystal's structure and ground state.", "The crystal's relaxation moved far from the starting structure."], "on_the_method": {"known_error": "None applies, since it gives no value."}}, "run_times": {"this_property": ["The learned potential PET-OMat, first guess at the structure, which DFT may not use (8 atoms): 9 s on 4 vCPUs (AMD EPYC).", "The learned potential PET-OMat, screening and relaxations of candidate slabs, 4 runs (at most 128 atoms): from 67 s (1 face) to 5.6 min (12 faces) on 16 vCPUs, summing to 11 min.", "r²SCAN+rVV10 single point, 24 runs: from 27 s (16 atoms, 64 k-points) to 9.4 min (64 atoms, 40 k-points, cell with vacuum) on 16 vCPUs (AMD EPYC), summing to 69 min.", "r²SCAN+rVV10 single point, 4 runs: from 22 s (8 atoms, 150 k-points) to 87 s (16 atoms, 84 k-points) on 4 vCPUs, summing to 3.2 min.", "r²SCAN+rVV10 single point (48 atoms, 12 k-points, cell with vacuum): 5 s on one H100 GPU.", "r²SCAN+rVV10 relaxation in a fixed cell, 5 runs (6 k-points, cell with vacuum): from 83 s (48 atoms, 7 steps) to 3.3 min (64 atoms, 9 steps) on 16 vCPUs (AMD EPYC), summing to 13 min.", "r²SCAN+rVV10 relaxation in a fixed cell (48 atoms, 6 k-points, cell with vacuum, 6 steps): 8 s on one H100 GPU.", "r²SCAN+rVV10 single point with band energies, 3 runs (64 atoms, 12 k-points, bands at 17 k-points, cell with vacuum): 4.2 to 4.5 min each on 16 vCPUs (AMD EPYC), summing to 13 min.", "r²SCAN+rVV10 single point with band energies (8 atoms, 75 k-points, bands at 1 k-point): 16 s on 4 vCPUs (AMD EPYC).", "HSE06 single point with band energies (8 atoms, 75 k-points, bands at 3 k-points): 34 s on 16 vCPUs (AMD EPYC).", "HSE06 single point (8 atoms, 75 k-points): 1.8 min on 16 vCPUs (Intel Xeon).", "HSE06 single point (48 atoms, 6 k-points, cell with vacuum): 47 min on 32 vCPUs (AMD EPYC).", "Together these used 54 vCPU-hours and 13 s of an H100.", "These runs were for 7 cuts of its faces together."]}}